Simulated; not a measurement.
{"formula": "Rb2LaPaSe4", "space_group": "P2/m", "property": "band gap", "method": {"name": "HSE06, without phonons or spin–orbit coupling", "program": "dft", "known_error": "In our tests HSE06 left no gap in two magnets that are measured to have one of about 1 eV or more."}, "notes": ["The calculation keeps the crystal's symmetry, so it could miss a gap that needs orbitals or charges to order, or atoms to pair.", "The remaining notes are on the crystal's structure and ground state.", "Few compounds of Pa have been made, so a missing competing phase is likelier than usual.", "A partly filled 5f shell has several states in r²SCAN, and a calculation can end in one that is up to 0.1 eV per atom above the lowest, with another gap and another ranking of the magnetic orders.", "r²SCAN puts the filled 5f levels of protactinium too high and the empty ones too low, which can close a gap.", "r²SCAN+rVV10 can give a metal moments that are too large, or that the real one lacks, and can choose the wrong order."], "caution": "The crystal's structure or ground state is in some doubt; see the notes after the results.", "structure": {"cell": {"a": 7.546, "b": 4.325, "c": 8.319, "beta": 107.45}, "sites": [["Rb", "1a", 0, 0, 0], ["Rb", "1e", 0.5, 0.5, 0], ["La", "1f", 0, 0.5, 0.5], ["Pa", "1g", 0.5, 0, 0.5], ["Se", "2m", 0.2443, 0, 0.7067], ["Se", "2n", 0.2729, 0.5, 0.2964]], "relaxed_in": "r²SCAN+rVV10", "starting_structure": "a calculated one from the Alexandria database"}, "values": {"band_gap_eV": 0.0}, "ground_state": {"method": "r²SCAN+rVV10", "program": "dft", "energy_above_hull_meV_per_atom": 29, "band_gap_eV": 0.0, "band_gap_with_spin_orbit_eV": 0.0, "magnetic_order": "antiferromagnetic", "kind_of_order_is_decided_in_this_method": false}, "notes_on_the_results": {"notes": ["The remaining notes are on the crystal's structure and ground state.", "The ground state's moments on protactinium are the spins alone, without the orbital moments that spin–orbit coupling brings. The real moments on protactinium, and their order, may be quite different, or they may vanish.", "The magnetic order is undecided, since the lowest states are too close to rank with confidence.", "Spin–orbit coupling takes the ground state's density of states at the Fermi level from 0.39 to 0.53 per eV per atom."]}, "run_times": {"this_property": ["HSE06 single point with band energies, 2 runs (16 atoms, 32 k-points, bands at 9 k-points, spin-polarised): 19 to 36 min each on 32 vCPUs (Intel Xeon).", "PBEsol+U single point, 3 runs (16 atoms, 6 k-points, spin-polarised): 24 s to 4.0 min each on 4 vCPUs (Intel Xeon), summing to 4.9 min.", "PBEsol+U search for the lowest filling of the orbitals (16 atoms, 6 k-points, spin-polarised, light settings): 42 s on 4 vCPUs (Intel Xeon).", "Together these used 30 vCPU-hours."]}}